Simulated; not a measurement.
{"material": "TaRh₃ on 4H-SiC(000-1)", "family": "contacts to silicon carbide", "design": {"semiconductor": "4H-SiC", "face": "(000-1)", "contact": "TaRh3"}, "name": "TaRh₃ on 4H-SiC(000-1)", "semiconductor": "4H-SiC", "semiconductor_face": "(000-1)", "contact": "TaRh3", "contact_structure": "relaxed from COD 1537859", "contact_space_group": "Pm-3m", "spin": "none, so any magnetic order is left out", "terminating_element": null, "segregated_element": null, "method": "Periodic cells of alternating semiconductor and contact, each with two interfaces and its own orientation of the contact, which takes the strain. The learned potential PET-MAD chose each cell's endings and arrangement. Our DFT code then relaxed all but the semiconductor's middle in r²SCAN (PAW, 480 eV). A barrier joins r²SCAN's Fermi level to the bulk's HSE06 band edges through the electrostatic potential in that middle, with spin–orbit coupling in the valence edge. It is the named face's, and the interface energy is the mean of that face's and the opposite one's. The interface energy is against the bulk semiconductor and the strained contact, whose strain energy is the learned potential's, at the chemical potentials given, which are in the middle of any range that is left free, and against the pure element for any added atoms. That with no reservoir has each cell at the potentials that favour it least, of those that the two crystals allow. A relaxation has settled once its forces are under 0.12 eV/Å and the next step promises under 0.03 eV, or once they are under 0.35 eV/Å and two steps have gained under 0.03 eV.", "check_against_measurements": {"summary": "This method failed its comparison with measurements on such contacts. Against 8 published barriers of cleanly laid or reacted contacts on bare 6H-SiC, it was 0.39 eV off (root mean square), and 0.18 eV too high on average. Seven more, on oxygen-covered 3C-SiC, were 0.71 eV too low. Over all 15, the difference between two contacts was 0.51 eV off, which is worse than the 0.41 eV of predicting none, and had the right sign in only 12 of 23 pairs that differ by 0.2 eV or more. Most compounds, and interface energies, are unchecked. The calculated gaps are 0.11 to 0.14 eV under the measured ones in Hara's thesis (Kyoto University). So these values are this method's, and aren't known to be a real contact's.", "properties": {}}, "notes": ["on this polar face the barrier is rough, as the potential's slope in the semiconductor's middle is followed in a straight line to the face", "every interface is clean and at 0 K; the search lets the outer 3 to 4 Å of each crystal mix, which for a reactive metal can take up most or all of the contact, as that may be only 11 Å thick", "the search is short and can miss the lowest arrangement, and the barriers have no image lowering or band bending", "the k-mesh is shifted to leave out the zone's centre, so states at a band's very edge aren't sampled; a negative barrier means that the Fermi level lies in the band, and its size is rough", "VASP supplied the band edges' small steps from the k-mesh to the true extrema, and the spin–orbit shift", "the search could add or remove outer atoms, so the element that meets the contact needn't be the one that usually ends this face"], "caution": "Some of these results are doubtful; see the notes after them.", "electron_barrier_eV": 0.9, "hole_barrier_eV": 2.24, "hse06_band_gap_eV": 3.14, "interface_energy_J_per_m2": 0.86, "interface_energy_with_no_reservoir_J_per_m2": 1.63, "values_are": "means over the cells", "cells_without_a_result": 0, "barrier_standard_error_eV": 0.19, "barrier_standard_error_is": "from the 0.27 eV by which such a contact's cells usually scatter", "chemical_potentials_against_the_elements_eV": {"Si": -0.36, "C": -0.36, "Ta": -1.3, "Rh": -0.43}, "cells": [{"contact_face": "(100)", "contact_strains_percent": [1.3, -2.5], "area_angstrom2": 73.7, "formula": "C72Rh53Si83Ta15", "electron_barrier_eV": 0.74, "hole_barrier_eV": 2.4, "interface_energy_J_per_m2": 0.94, "rough_electron_barrier_at_the_opposite_face_eV": 1.33, "k_mesh": [6, 2, 1], "largest_force_eV_per_angstrom": 0.097, "relaxation_settled": true, "thickest_mixed_layer_angstrom": 0.3, "contact_atoms": 68, "contact_atoms_over_3.6_angstrom_from_the_semiconductors": 36, "structure_from_the_learned_potential": {"lattice_angstrom": [[4.614, 2.664, 0.0], [-9.227, 10.655, 0.0], [5.112, -4.433, 35.406]], "species": ["Ta", "Ta", "Rh", "Rh", "Ta", "Rh", "Rh", "Ta", "Ta", "Rh", "Si", "Si", "Rh", "Rh", "Rh", "Rh", "Rh", "Rh", "Rh", "Rh", "Si", "Si", "Si", "Si", "Si", "Si", "Si", "Si", "Si", "C", "C", "C", "C", "C", "C", "C", "C", "C", "Si", "Si", "Si", "Si", "Si", "Si", "Si", "Si", "Si", "C", "C", "C", "C", "C", "C", "C", "C", "C", "Si", "Si", "Si", "Si", "Si", "Si", "Si", "Si", "Si", "C", "C", "C", "C", "C", "C", "C", "C", "C", "Si", "Si", "Si", "Si", "Si", "Si", "Si", "Si", "Si", "C", "C", "C", "C", "C", "C", "C", "C", "C", "Si", "Si", "Si", "Si", "Si", "Si", "Si", "Si", "Si", "C", "C", "C", "C", "C", "C", "C", "C", "C", "Si", "Si", "Si", "Si", "Si", "Si", "Si", "Si", "Si", "C", "C", "C", "C", "C", "C", "C", "C", "C", "Si", "Si", "Si", "Si", "Si", "Si", "Si", "Si", "Si", "C", "C", "C", "C", "C", "C", "C", "C", "C", "Si", "Si", "Si", "Si", "Si", "Si", "Si", "Si", "Si", "C", "C", "C", "C", "C", "C", "C", "C", "C", "Si", "Si", "Si", "Si", "Si", "Si", "Si", "Si", "Si", "Rh", "Rh", "Rh", "Rh", "Rh", "Rh", "Rh", "Rh", "Rh", "Rh", "Rh", "Rh", "Rh", "Rh", "Ta", "Ta", "Ta", "Ta", "Ta", "Rh", "Rh", "Rh", "Rh", "Rh", "Rh", "Rh", "Rh", "Rh", "Rh", "Rh", "Rh", "Rh", "Rh", "Rh", "Rh", "Ta", "Ta", "Ta", "Ta", "Ta", "Rh", "Rh", "Rh", "Rh", "Rh", "Rh", "Rh", "Rh", "Rh", "Rh"], "cartesian_positions_angstrom": [[-2.613, 10.567, -14.446], [0.219, 5.652, -14.426], [-8.53, 10.253, -14.434], [1.595, 3.344, -14.418], [-3.13, 7.0, -14.398], [-4.786, 9.195, -14.405], [-2.052, 4.47, -14.368], [-6.238, 11.628, -14.385], [-0.657, 1.993, -14.347], [-0.804, 8.354, -14.166], [-5.23, 7.62, -12.654], [-3.648, 4.863, -12.627], [2.128, 5.21, -12.598], [-6.637, 9.775, -12.588], [3.422, 2.782, -12.535], [1.135, 1.416, -12.504], [-4.32, 11.117, -12.43], [-2.863, 8.763, -12.311], [-1.357, 6.359, -12.283], [-0.13, 3.828, -12.277], [1.576, 2.679, -10.476], [-9.204, 10.669, -10.458], [-6.139, 10.649, -10.423], [-1.551, 2.674, -10.415], [-3.078, 10.678, -10.41], [-1.523, 7.994, -10.4], [0.024, 5.344, -10.389], [-4.631, 7.972, -10.37], [-3.095, 5.319, -10.36], [0.016, 3.552, -9.803], [-3.082, 8.885, -9.789], [-7.667, 11.551, -9.782], [-4.614, 11.56, -9.771], [-1.542, 6.212, -9.772], [3.092, 3.569, -9.777], [-6.15, 8.874, -9.75], [-4.617, 6.21, -9.741], [-3.075, 3.56, -9.729], [1.541, 0.897, -7.887], [3.081, 3.554, -7.885], [0.007, 3.554, -7.889], [-4.613, 11.552, -7.875], [-3.077, 8.882, -7.87], [-6.154, 8.884, -7.859], [-1.537, 6.216, -7.861], [-4.618, 6.215, -7.851], [-3.074, 3.552, -7.848], [0.001, 1.783, -7.264], [-4.612, 9.771, -7.256], [-6.151, 12.435, -7.257], [-3.077, 7.106, -7.254], [-7.691, 9.775, -7.254], [-1.531, 4.441, -7.256], [1.538, 4.437, -7.255], [-1.544, 9.767, -7.247], [-0.004, 7.103, -7.241], [0.001, 1.779, -5.36], [-7.691, 9.773, -5.355], [-6.152, 12.434, -5.358], [-6.154, 7.106, -5.348], [-4.613, 9.771, -5.354], [-0.0, 7.103, -5.345], [-3.076, 7.106, -5.35], [1.54, 4.437, -5.355], [-1.533, 4.44, -5.353], [1.538, 0.892, -4.724], [-6.152, 8.883, -4.724], [-4.614, 11.545, -4.724], [-4.615, 6.217, -4.723], [-3.077, 8.88, -4.722], [-3.073, 3.552, -4.725], [-1.539, 6.216, -4.722], [3.078, 3.554, -4.725], [0.002, 3.552, -4.723], [1.538, 0.888, -2.832], [-6.152, 8.879, -2.832], [-4.614, 11.543, -2.832], [-4.614, 6.215, -2.832], [-3.076, 8.879, -2.832], [-3.076, 3.552, -2.832], [-1.538, 6.215, -2.832], [3.076, 3.552, -2.832], [0.0, 3.552, -2.832], [-6.152, 10.655, -2.209], [-4.614, 7.991, -2.209], [-3.076, 10.655, -2.209], [-3.076, 5.327, -2.209], [-1.538, 7.991, -2.209], [-1.538, 2.664, -2.209], [0.0, 5.327, -2.209], [0.0, 0.0, -2.209], [1.538, 2.664, -2.209], [-6.152, 10.655, -0.315], [-4.614, 7.991, -0.315], [-3.076, 10.655, -0.315], [-3.076, 5.327, -0.315], [-1.538, 7.991, -0.315], [-1.538, 2.664, -0.315], [0.0, 5.327, -0.315], [0.0, 0.0, -0.315], [1.538, 2.664, -0.315], [1.538, 0.888, 0.315], [-6.152, 8.879, 0.315], [-4.614, 11.543, 0.315], [-4.614, 6.215, 0.315], [-3.076, 8.879, 0.315], [-3.076, 3.552, 0.315], [-1.538, 6.215, 0.315], [3.076, 3.552, 0.315], [0.0, 3.552, 0.315], [1.538, 0.888, 2.203], [-6.152, 8.879, 2.203], [-4.614, 11.543, 2.203], [-4.614, 6.215, 2.203], [-3.076, 8.879, 2.203], [-3.076, 3.552, 2.203], [-1.538, 6.215, 2.203], [3.076, 3.552, 2.203], [0.0, 3.552, 2.203], [0.0, 1.776, 2.826], [-7.69, 9.767, 2.826], [-6.152, 12.431, 2.826], [-6.152, 7.103, 2.826], [-4.614, 9.767, 2.826], [0.0, 7.103, 2.826], [-3.076, 7.103, 2.826], [1.538, 4.44, 2.826], [-1.538, 4.44, 2.826], [0.006, 1.767, 4.709], [-7.693, 9.765, 4.727], [-6.142, 12.43, 4.739], [-6.156, 7.112, 4.709], [-4.61, 9.774, 4.74], [-0.009, 7.11, 4.701], [-3.072, 7.095, 4.708], [1.532, 4.446, 4.707], [-1.536, 4.428, 4.702], [1.542, 0.88, 5.359], [-6.157, 8.885, 5.36], [-4.601, 11.549, 5.436], [-4.623, 6.228, 5.335], [-3.064, 8.864, 5.354], [-3.091, 3.569, 5.334], [-1.53, 6.192, 5.334], [3.068, 3.57, 5.353], [0.006, 3.536, 5.335], [-3.116, 3.6, 7.204], [-4.632, 6.24, 7.206], [0.014, 3.52, 7.207], [-1.514, 6.152, 7.205], [-3.045, 8.822, 7.233], [3.044, 3.603, 7.232], [-7.689, 11.531, 7.24], [-6.161, 8.881, 7.241], [-4.6, 11.549, 7.379], [-1.586, 2.767, 7.84], [-1.47, 7.893, 7.839], [1.563, 2.629, 7.863], [-4.629, 8.026, 7.863], [-3.111, 5.4, 7.853], [0.049, 5.257, 7.853], [-0.042, 0.097, 7.924], [-3.013, 10.567, 7.925], [-6.164, 10.645, 7.926], [-1.84, 3.248, 9.666], [-1.179, 7.43, 9.668], [-0.343, 0.657, 9.741], [-3.308, 5.782, 9.71], [0.281, 4.892, 9.71], [-2.675, 10.019, 9.745], [-4.758, 8.283, 9.733], [1.723, 2.39, 9.733], [-6.161, 10.647, 9.826], [-2.934, 7.781, 11.091], [2.2, 4.221, 11.092], [-5.244, 6.455, 11.099], [-0.103, 2.881, 11.098], [0.783, 6.669, 11.09], [-1.519, 5.328, 11.091], [-5.676, 12.479, 11.275], [-4.334, 10.148, 11.279], [-7.948, 11.166, 11.305], [-6.606, 8.839, 11.307], [-3.386, 5.899, 13.154], [0.347, 4.769, 13.156], [-0.62, 1.113, 13.216], [-2.428, 9.556, 13.216], [-1.997, 3.491, 13.212], [-1.049, 7.176, 13.211], [-3.836, 11.993, 13.26], [-4.771, 8.296, 13.274], [1.731, 2.382, 13.277], [-6.133, 10.666, 13.308], [-2.905, 7.712, 15.152], [0.784, 6.663, 15.107], [-5.675, 12.549, 15.196], [-6.6, 8.787, 15.193], [-0.138, 2.951, 15.151], [-4.285, 10.113, 15.191], [-5.216, 6.379, 15.15], [2.171, 4.286, 15.159], [-7.988, 11.214, 15.188], [-1.52, 5.326, 15.112], [-2.455, 9.578, 17.114], [-3.375, 5.841, 17.088], [-0.592, 1.09, 17.129], [-6.133, 10.678, 17.131], [0.332, 4.809, 17.099], [-4.767, 8.233, 17.11], [-1.09, 7.195, 17.1], [1.698, 2.412, 17.128], [-3.803, 12.008, 17.152], [-1.96, 3.484, 17.113], [-2.93, 7.701, 19.032], [0.77, 6.654, 19.02], [-5.647, 12.564, 19.086], [-6.614, 8.791, 19.067], [-0.096, 2.947, 19.085], [-4.308, 10.121, 19.038], [-5.244, 6.384, 19.039], [2.211, 4.28, 19.075], [-7.953, 11.226, 19.102], [-1.534, 5.314, 19.044]]}, "structure_relaxed_in_r2scan": {"lattice_angstrom": [[4.614, 2.664, 0.0], [-9.227, 10.655, 0.0], [4.986, -4.492, 35.439]], "species": ["Ta", "Ta", "Rh", "Rh", "Ta", "Rh", "Rh", "Ta", "Ta", "Rh", "Si", "Si", "Rh", "Rh", "Rh", "Rh", "Rh", "Rh", "Rh", "Rh", "Si", "Si", "Si", "Si", "Si", "Si", "Si", "Si", "Si", "C", "C", "C", "C", "C", "C", "C", "C", "C", "Si", "Si", "Si", "Si", "Si", "Si", "Si", "Si", "Si", "C", "C", "C", "C", "C", "C", "C", "C", "C", "Si", "Si", "Si", "Si", "Si", "Si", "Si", "Si", "Si", "C", "C", "C", "C", "C", "C", "C", "C", "C", "Si", "Si", "Si", "Si", "Si", "Si", "Si", "Si", "Si", "C", "C", "C", "C", "C", "C", "C", "C", "C", "Si", "Si", "Si", "Si", "Si", "Si", "Si", "Si", "Si", "C", "C", "C", "C", "C", "C", "C", "C", "C", "Si", "Si", "Si", "Si", "Si", "Si", "Si", "Si", "Si", "C", "C", "C", "C", "C", "C", "C", "C", "C", "Si", "Si", "Si", "Si", "Si", "Si", "Si", "Si", "Si", "C", "C", "C", "C", "C", "C", "C", "C", "C", "Si", "Si", "Si", "Si", "Si", "Si", "Si", "Si", "Si", "C", "C", "C", "C", "C", "C", "C", "C", "C", "Si", "Si", "Si", "Si", "Si", "Si", "Si", "Si", "Si", "Rh", "Rh", "Rh", "Rh", "Rh", "Rh", "Rh", "Rh", "Rh", "Rh", "Rh", "Rh", "Rh", "Rh", "Ta", "Ta", "Ta", "Ta", "Ta", "Rh", "Rh", "Rh", "Rh", "Rh", "Rh", "Rh", "Rh", "Rh", "Rh", "Rh", "Rh", "Rh", "Rh", "Rh", "Rh", "Ta", "Ta", "Ta", "Ta", "Ta", "Rh", "Rh", "Rh", "Rh", "Rh", "Rh", "Rh", "Rh", "Rh", "Rh"], "cartesian_positions_angstrom": [[-2.479, 10.652, -14.498], [0.372, 5.7, -14.479], [-8.397, 10.332, -14.454], [1.74, 3.39, -14.44], [-3.047, 7.03, -14.438], [-4.648, 9.243, -14.414], [-1.94, 4.543, -14.378], [-6.09, 11.693, -14.437], [-0.523, 2.06, -14.391], [-0.722, 8.401, -14.256], [-5.138, 7.661, -12.667], [-3.565, 4.904, -12.64], [2.304, 5.257, -12.63], [-6.47, 9.914, -12.624], [3.569, 2.828, -12.567], [1.256, 1.506, -12.514], [-4.116, 11.166, -12.463], [-2.7, 8.816, -12.383], [-1.208, 6.448, -12.373], [-0.009, 3.945, -12.346], [1.541, 2.685, -10.457], [-9.238, 10.651, -10.441], [-6.17, 10.627, -10.411], [-1.575, 2.673, -10.404], [-3.112, 10.655, -10.398], [-1.542, 7.98, -10.423], [-0.018, 5.332, -10.398], [-4.674, 7.948, -10.369], [-3.137, 5.302, -10.359], [-0.017, 3.539, -9.78], [-3.12, 8.86, -9.792], [-7.697, 11.538, -9.788], [-4.653, 11.546, -9.761], [-1.583, 6.197, -9.77], [3.064, 3.564, -9.766], [-6.184, 8.85, -9.736], [-4.649, 6.195, -9.723], [-3.111, 3.547, -9.722], [1.521, 0.889, -7.889], [3.062, 3.546, -7.879], [-0.012, 3.545, -7.881], [-4.635, 11.542, -7.874], [-3.096, 8.87, -7.878], [-6.176, 8.871, -7.86], [-1.558, 6.208, -7.867], [-4.639, 6.203, -7.854], [-3.095, 3.54, -7.852], [-0.015, 1.772, -7.254], [-4.63, 9.762, -7.251], [-6.17, 12.427, -7.25], [-3.096, 7.096, -7.246], [-7.71, 9.767, -7.25], [-1.55, 4.432, -7.248], [1.523, 4.429, -7.243], [-1.563, 9.757, -7.239], [-0.022, 7.092, -7.234], [-0.009, 1.772, -5.356], [-7.701, 9.767, -5.354], [-6.163, 12.428, -5.355], [-6.166, 7.099, -5.348], [-4.622, 9.764, -5.354], [-0.012, 7.097, -5.346], [-3.086, 7.1, -5.35], [1.529, 4.432, -5.351], [-1.544, 4.435, -5.352], [1.529, 0.886, -4.719], [-6.161, 8.877, -4.721], [-4.623, 11.54, -4.721], [-4.624, 6.212, -4.719], [-3.086, 8.875, -4.716], [-3.082, 3.547, -4.719], [-1.548, 6.21, -4.716], [3.069, 3.548, -4.72], [-0.008, 3.547, -4.718], [1.538, 0.888, -2.832], [-6.152, 8.879, -2.832], [-4.614, 11.543, -2.832], [-4.614, 6.215, -2.832], [-3.076, 8.879, -2.832], [-3.076, 3.552, -2.832], [-1.538, 6.215, -2.832], [3.076, 3.552, -2.832], [0.0, 3.552, -2.832], [-6.152, 10.655, -2.209], [-4.614, 7.991, -2.209], [-3.076, 10.655, -2.209], [-3.076, 5.327, -2.209], [-1.538, 7.991, -2.209], [-1.538, 2.664, -2.209], [0.0, 5.327, -2.209], [0.0, 0.0, -2.209], [1.538, 2.664, -2.209], [-6.152, 10.655, -0.315], [-4.614, 7.991, -0.315], [-3.076, 10.655, -0.315], [-3.076, 5.327, -0.315], [-1.538, 7.991, -0.315], [-1.538, 2.664, -0.315], [0.0, 5.327, -0.315], [0.0, 0.0, -0.315], [1.538, 2.664, -0.315], [1.538, 0.888, 0.315], [-6.152, 8.879, 0.315], [-4.614, 11.543, 0.315], [-4.614, 6.215, 0.315], [-3.076, 8.879, 0.315], [-3.076, 3.552, 0.315], [-1.538, 6.215, 0.315], [3.076, 3.552, 0.315], [0.0, 3.552, 0.315], [1.538, 0.888, 2.203], [-6.152, 8.879, 2.203], [-4.614, 11.543, 2.203], [-4.614, 6.215, 2.203], [-3.076, 8.879, 2.203], [-3.076, 3.552, 2.203], [-1.538, 6.215, 2.203], [3.076, 3.552, 2.203], [0.0, 3.552, 2.203], [0.0, 1.776, 2.826], [-7.69, 9.767, 2.826], [-6.152, 12.431, 2.826], [-6.152, 7.103, 2.826], [-4.614, 9.767, 2.826], [0.0, 7.103, 2.826], [-3.076, 7.103, 2.826], [1.538, 4.44, 2.826], [-1.538, 4.44, 2.826], [0.004, 1.768, 4.713], [-7.693, 9.764, 4.73], [-6.146, 12.43, 4.742], [-6.156, 7.109, 4.713], [-4.611, 9.771, 4.742], [-0.01, 7.11, 4.704], [-3.074, 7.092, 4.71], [1.53, 4.446, 4.709], [-1.536, 4.427, 4.704], [1.54, 0.88, 5.359], [-6.157, 8.883, 5.359], [-4.604, 11.548, 5.427], [-4.624, 6.227, 5.335], [-3.064, 8.858, 5.352], [-3.093, 3.57, 5.33], [-1.53, 6.19, 5.33], [3.064, 3.571, 5.352], [0.006, 3.535, 5.335], [-3.114, 3.6, 7.203], [-4.631, 6.237, 7.211], [0.012, 3.524, 7.21], [-1.514, 6.155, 7.203], [-3.048, 8.819, 7.234], [3.039, 3.603, 7.234], [-7.689, 11.537, 7.246], [-6.155, 8.88, 7.246], [-4.608, 11.545, 7.374], [-1.588, 2.77, 7.838], [-1.47, 7.892, 7.839], [1.558, 2.633, 7.867], [-4.629, 8.022, 7.868], [-3.109, 5.4, 7.846], [0.049, 5.26, 7.845], [-0.044, 0.096, 7.907], [-3.013, 10.566, 7.908], [-6.17, 10.643, 7.93], [-1.816, 3.215, 9.678], [-1.201, 7.468, 9.68], [-0.313, 0.6, 9.738], [-3.291, 5.758, 9.718], [0.268, 4.924, 9.717], [-2.709, 10.08, 9.74], [-4.739, 8.249, 9.751], [1.703, 2.425, 9.75], [-6.162, 10.648, 9.84], [-2.929, 7.78, 11.114], [2.204, 4.228, 11.112], [-5.233, 6.45, 11.121], [-0.101, 2.897, 11.12], [0.796, 6.67, 11.102], [-1.512, 5.338, 11.099], [-5.678, 12.482, 11.284], [-4.335, 10.147, 11.278], [-7.942, 11.179, 11.3], [-6.599, 8.841, 11.305], [-3.381, 5.894, 13.162], [0.347, 4.772, 13.163], [-0.618, 1.121, 13.219], [-2.42, 9.551, 13.218], [-1.99, 3.491, 13.267], [-1.045, 7.176, 13.262], [-3.832, 11.994, 13.281], [-4.768, 8.301, 13.299], [1.738, 2.379, 13.306], [-6.135, 10.665, 13.305], [-2.9, 7.717, 15.162], [0.789, 6.666, 15.129], [-5.671, 12.545, 15.203], [-6.596, 8.788, 15.196], [-0.132, 2.949, 15.172], [-4.282, 10.118, 15.193], [-5.209, 6.384, 15.16], [2.172, 4.288, 15.171], [-7.982, 11.212, 15.2], [-1.517, 5.33, 15.131], [-2.453, 9.585, 17.113], [-3.37, 5.85, 17.091], [-0.584, 1.088, 17.135], [-6.132, 10.667, 17.135], [0.331, 4.814, 17.109], [-4.755, 8.239, 17.118], [-1.08, 7.206, 17.114], [1.706, 2.413, 17.13], [-3.806, 12.007, 17.152], [-1.951, 3.475, 17.125], [-2.913, 7.712, 19.034], [0.774, 6.655, 19.021], [-5.632, 12.565, 19.107], [-6.607, 8.793, 19.079], [-0.083, 2.953, 19.08], [-4.309, 10.117, 19.043], [-5.226, 6.397, 19.038], [2.226, 4.288, 19.095], [-7.945, 11.233, 19.097], [-1.526, 5.321, 19.056]]}}, {"contact_face": "(111)", "contact_strains_percent": [-2.5, -2.5], "area_angstrom2": 24.6, "formula": "C24Rh17Si28Ta5", "electron_barrier_eV": 1.05, "hole_barrier_eV": 2.08, "interface_energy_J_per_m2": 0.78, "rough_electron_barrier_at_the_opposite_face_eV": 1.9, "k_mesh": [6, 6, 1], "largest_force_eV_per_angstrom": 0.117, "relaxation_settled": true, "thickest_mixed_layer_angstrom": 2.5, "contact_atoms": 22, "contact_atoms_over_3.6_angstrom_from_the_semiconductors": 8, "structure_from_the_learned_potential": {"lattice_angstrom": [[4.614, 2.664, 0.0], [-4.614, 2.664, 0.0], [-1.592, -0.062, 35.271]], "species": ["Ta", "Rh", "Rh", "Rh", "Rh", "Rh", "Rh", "Ta", "Si", "Si", "Si", "C", "C", "C", "Si", "Si", "Si", "C", "C", "C", "Si", "Si", "Si", "C", "C", "C", "Si", "Si", "Si", "C", "C", "C", "Si", "Si", "Si", "C", "C", "C", "Si", "Si", "Si", "C", "C", "C", "Si", "Si", "Si", "C", "C", "C", "Si", "Si", "Si", "C", "C", "C", "Si", "Si", "Si", "Rh", "Rh", "Rh", "Rh", "Rh", "Ta", "Si", "Rh", "Rh", "Rh", "Ta", "Rh", "Rh", "Rh", "Ta"], "cartesian_positions_angstrom": [[-0.006, 3.561, -14.852], [-2.328, 2.226, -14.954], [-0.005, 0.904, -14.956], [2.302, 2.216, -14.955], [1.549, 3.529, -12.686], [3.851, 2.258, -12.684], [-0.811, 2.226, -12.682], [-3.086, 3.558, -12.72], [-0.048, 5.279, -10.423], [-1.468, 2.648, -10.421], [1.523, 2.735, -10.422], [-3.075, 3.554, -9.89], [3.078, 3.554, -9.728], [0.002, 3.554, -9.689], [-3.075, 3.555, -7.922], [3.076, 3.555, -7.861], [0.001, 3.555, -7.843], [-3.073, 1.793, -7.25], [0.01, 1.769, -7.25], [-1.551, 4.438, -7.25], [0.006, 1.772, -5.355], [1.54, 4.449, -5.355], [-1.545, 4.439, -5.355], [1.538, 0.889, -4.712], [-1.538, 0.889, -4.723], [0.0, 3.553, -4.726], [1.538, 0.888, -2.832], [-1.538, 0.888, -2.832], [0.0, 3.552, -2.832], [-1.538, 2.664, -2.209], [0.0, 0.0, -2.209], [1.538, 2.664, -2.209], [-1.538, 2.664, -0.315], [0.0, 0.0, -0.315], [1.538, 2.664, -0.315], [1.538, 0.888, 0.315], [-1.538, 0.888, 0.315], [0.0, 3.552, 0.315], [1.538, 0.888, 2.203], [-1.538, 0.888, 2.203], [0.0, 3.552, 2.203], [0.0, 1.776, 2.826], [1.538, 4.44, 2.826], [-1.538, 4.44, 2.826], [0.001, 1.777, 4.714], [1.538, 4.44, 4.714], [-1.538, 4.438, 4.714], [1.537, 0.888, 5.358], [-1.538, 0.887, 5.351], [0.0, 3.551, 5.36], [-1.538, 0.885, 7.226], [1.538, 0.886, 7.237], [-0.0, 3.549, 7.239], [-0.006, 0.001, 7.867], [-1.54, 2.655, 7.867], [1.545, 2.665, 7.872], [-0.018, 0.007, 9.743], [-1.547, 2.645, 9.742], [1.562, 2.676, 9.751], [-0.024, 3.554, 11.16], [1.54, 0.899, 11.185], [-1.528, 0.895, 11.278], [0.595, 4.877, 13.531], [0.638, 2.144, 13.527], [-1.588, 3.456, 13.513], [2.64, 3.478, 13.728], [-0.053, 3.497, 15.781], [2.272, 2.15, 15.757], [-2.35, 2.174, 15.755], [-0.038, 0.842, 15.836], [-3.146, 3.496, 18.052], [-0.845, 2.165, 18.053], [-0.839, 4.821, 18.055], [1.466, 3.492, 18.042]]}, "structure_relaxed_in_r2scan": {"lattice_angstrom": [[4.614, 2.664, 0.0], [-4.614, 2.664, 0.0], [-1.593, -0.059, 35.232]], "species": ["Ta", "Rh", "Rh", "Rh", "Rh", "Rh", "Rh", "Ta", "Si", "Si", "Si", "C", "C", "C", "Si", "Si", "Si", "C", "C", "C", "Si", "Si", "Si", "C", "C", "C", "Si", "Si", "Si", "C", "C", "C", "Si", "Si", "Si", "C", "C", "C", "Si", "Si", "Si", "C", "C", "C", "Si", "Si", "Si", "C", "C", "C", "Si", "Si", "Si", "C", "C", "C", "Si", "Si", "Si", "Rh", "Rh", "Rh", "Rh", "Rh", "Ta", "Si", "Rh", "Rh", "Rh", "Ta", "Rh", "Rh", "Rh", "Ta"], "cartesian_positions_angstrom": [[-0.012, 3.555, -14.818], [-2.331, 2.221, -14.95], [-0.01, 0.899, -14.946], [2.302, 2.212, -14.953], [1.542, 3.532, -12.69], [3.847, 2.256, -12.688], [-0.812, 2.214, -12.69], [-3.073, 3.557, -12.659], [-0.058, 5.277, -10.426], [-1.464, 2.64, -10.422], [1.524, 2.742, -10.42], [-3.075, 3.553, -9.894], [3.076, 3.553, -9.718], [0.001, 3.553, -9.685], [-3.075, 3.553, -7.923], [3.077, 3.553, -7.857], [0.001, 3.553, -7.843], [-3.072, 1.791, -7.246], [0.011, 1.768, -7.246], [-1.55, 4.436, -7.246], [0.007, 1.771, -5.354], [1.54, 4.449, -5.354], [-1.546, 4.438, -5.354], [1.538, 0.889, -4.709], [-1.538, 0.889, -4.72], [0.0, 3.552, -4.723], [1.538, 0.888, -2.832], [-1.538, 0.888, -2.832], [0.0, 3.552, -2.832], [-1.538, 2.664, -2.209], [0.0, 0.0, -2.209], [1.538, 2.664, -2.209], [-1.538, 2.664, -0.315], [0.0, 0.0, -0.315], [1.538, 2.664, -0.315], [1.538, 0.888, 0.315], [-1.538, 0.888, 0.315], [0.0, 3.552, 0.315], [1.538, 0.888, 2.203], [-1.538, 0.888, 2.203], [0.0, 3.552, 2.203], [0.0, 1.776, 2.826], [1.538, 4.44, 2.826], [-1.538, 4.44, 2.826], [0.004, 1.776, 4.72], [1.539, 4.439, 4.72], [-1.535, 4.438, 4.72], [1.541, 0.887, 5.358], [-1.535, 0.889, 5.349], [0.002, 3.549, 5.359], [-1.531, 0.889, 7.232], [1.545, 0.886, 7.248], [0.005, 3.547, 7.25], [-0.001, 0.0, 7.857], [-1.534, 2.656, 7.876], [1.556, 2.666, 7.864], [-0.014, -0.018, 9.732], [-1.555, 2.656, 9.766], [1.586, 2.677, 9.744], [0.007, 3.54, 11.154], [1.498, 0.914, 11.186], [-1.506, 0.883, 11.283], [0.526, 4.89, 13.522], [0.612, 2.142, 13.528], [-1.607, 3.453, 13.505], [2.612, 3.48, 13.701], [-0.06, 3.498, 15.765], [2.262, 2.159, 15.739], [-2.361, 2.177, 15.715], [-0.037, 0.843, 15.854], [-3.144, 3.494, 18.016], [-0.85, 2.17, 18.039], [-0.847, 4.826, 18.043], [1.459, 3.495, 18.043]]}}], "notes_on_the_results": {"notes": ["in 1 of its 2 cells the two crystals have mixed, so the interface isn't abrupt: the barrier there is that of the mixed layer found, and not of the contact's own crystal and face, and the interface energy includes the heat of that reaction, as far as this thin cell and short search let it go", "the search could add or remove atoms at the chemical potentials given, as if from a reservoir, and the interface energy includes what that gained; had the two crystals been their only source, with pure elements left over, the same cells would give 1.63 J/m², or less if those elements reacted in turn"]}, "run_times": ["structure search with the learned potential PET-MAD, 3 runs (74 to 223 atoms): 498 to 1,556 s each on 16 vCPUs (AMD EPYC).", "r²SCAN relaxation in our DFT code, 2 runs (74 to 223 atoms): 102 to 554 s each on 16 vCPUs (AMD EPYC).", "r²SCAN single point in our DFT code (223 atoms): 2,176 s on 16 vCPUs (Intel Xeon).", "r²SCAN single point in our DFT code (74 atoms): 55 s on 16 vCPUs (AMD EPYC)."]}